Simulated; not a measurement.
{"formula": "Ba2Cu2HfS5", "space_group": "C2/m", "property": "Seebeck coefficient against doping and temperature", "of": {"carriers": "electrons"}, "method": {"name": "Boltzmann equation at a constant relaxation time, on HSE06's bands with spin–orbit coupling, as our own script fitted them to its levels and r²SCAN's", "program": "The DFT code and BoltzTraP2 26.3.1", "known_error": "In our tests on 16 doped crystals with gaps under 1 eV in r²SCAN, it missed 66 measured coefficients by 20 μV/K in the median, and nine in ten by under 70."}, "notes": ["BoltzTraP2 interpolated the bands from 217 k-points that symmetry leaves distinct, and misses further points near the edges by about 1 meV.", "Each mass is that of one parabolic band with as many electrons and the same conductivity or Seebeck coefficient. Those are of the electrons alone, and count the undoped crystal's own among them.", "While one sign of carrier conducts, the coefficient depends on how the relaxation time changes with energy, and not on its length. The second set of values has scattering in proportion to the density of states, which in doped crystals missed measurements by more, nearly always falling short, and sometimes had the wrong sign.", "The highest power factor is sought among the dopings of 10¹⁷ to 10²¹ per cm³ that give the coefficient the carriers' own sign, and leave the Fermi level within 0.5 eV of the gap.", "Doping only moves the Fermi level in the static crystal's bands, which is crude at 10²¹ per cm³. Phonon drag and polarons are left out, and whether the crystal can be so doped or so heated isn't calculated.", "The remaining notes are on the crystal's structure and ground state.", "r²SCAN puts Cu's and Ag's filled d levels too high, so such a compound's gap is typically 0.6 to 1.1 eV too narrow, and can close."], "caution": "Some of these results are doubtful; see the notes after them.", "values": {"net_doping_per_cm3": [1e+18, 1e+19, 1e+20, 1e+21], "seebeck_coefficient_microvolt_per_K": {"300 K": [-447, -254, -100, -26], "600 K": [-550, -354, -175, -47], "900 K": [-593, -413, -224, -64]}, "seebeck_coefficient_with_scattering_by_density_of_states_microvolt_per_K": {"300 K": [-388, -198, -51, -30], "600 K": [-481, -285, -110, -55], "900 K": [-533, -346, -163, -72]}, "seebeck_coefficient_by_axis_microvolt_per_K": {"best conducting": {"300 K": [-452, -259, -106, -31], "600 K": [-562, -366, -187, -54], "900 K": [-613, -427, -238, -71]}, "second": {"300 K": [-435, -241, -81, 17], "600 K": [-519, -322, -138, 17], "900 K": [-534, -365, -173, 9]}, "third": {"300 K": [-441, -247, -86, 17], "600 K": [-524, -327, -139, 22], "900 K": [-507, -366, -171, 17]}}, "conductivity_over_relaxation_time_1e18_per_ohm_m_s": {"300 K": [0.054, 0.53, 4.9, 34], "600 K": [0.048, 0.48, 4.5, 33], "900 K": [0.045, 0.43, 4.1, 32]}, "conductivity_over_relaxation_time_by_axis_1e18_per_ohm_m_s": {"best conducting": {"300 K": [0.11, 1.1, 11, 91], "600 K": [0.11, 1.1, 10, 89], "900 K": [0.1, 1.0, 9.9, 87]}, "second": {"300 K": [0.038, 0.37, 3.0, 7.4], "600 K": [0.029, 0.29, 2.4, 6.9], "900 K": [0.023, 0.21, 1.9, 6.3]}, "third": {"300 K": [0.013, 0.13, 1.1, 2.3], "600 K": [0.011, 0.1, 0.89, 2.1], "900 K": [0.0085, 0.079, 0.69, 2.0]}}, "undoped_seebeck_coefficient_microvolt_per_K": {"600 K": -238, "900 K": -194}, "undoped_seebeck_coefficient_with_scattering_by_density_of_states_microvolt_per_K": {"600 K": -391, "900 K": -356}, "undoped_seebeck_coefficient_by_axis_microvolt_per_K": {"best conducting": {"600 K": -434, "900 K": -383}, "second": {"600 K": 31, "900 K": 182}, "third": {"600 K": 260, "900 K": 155}}, "undoped_conductivity_over_relaxation_time_1e18_per_ohm_m_s": {"600 K": 0.00015, "900 K": 0.0091}, "undoped_conductivity_over_relaxation_time_by_axis_1e18_per_ohm_m_s": {"best conducting": {"600 K": 0.00028, "900 K": 0.018}, "second": {"600 K": 0.00011, "900 K": 0.0063}, "third": {"600 K": 5.4e-05, "900 K": 0.003}}, "undoped_carriers_of_each_sign_per_cm3": {"600 K": 1900000000000000.0, "900 K": 1.3e+17}, "fermi_level_above_the_conduction_band_bottom_eV": {"300 K": [-0.07, 0.0, 0.1, 0.36], "600 K": [-0.2, -0.08, 0.07, 0.36], "900 K": [-0.35, -0.17, 0.03, 0.36]}, "conductivity_mass_in_electron_masses": {"300 K": [0.52, 0.53, 0.58, 0.84], "600 K": [0.58, 0.59, 0.62, 0.86], "900 K": [0.65, 0.65, 0.68, 0.89]}, "seebeck_mass_in_electron_masses": {"300 K": [0.7, 0.7, 0.77, 0.87], "600 K": [0.78, 0.78, 0.83, 0.8], "900 K": [0.82, 0.83, 0.85, 0.73]}, "highest_power_factor_over_relaxation_time_1e10_W_per_m_K2_s": {"300 K": 4.9, "600 K": 15, "900 K": 24}, "doping_at_that_power_factor_per_cm3": {"300 K": 7e+19, "600 K": 2e+20, "900 K": 3e+20}, "seebeck_coefficient_at_that_power_factor_microvolt_per_K": {"300 K": -115, "600 K": -126, "900 K": -152}, "gap_of_these_bands_eV": 1.07}, "structure": {"cell": {"a": 13.672, "b": 3.939, "c": 9.189, "beta": 116.07}, "sites": [["Ba", "4i", 0.1782, 0, 0.702], ["Cu", "4i", 0.4488, 0, 0.7079], ["Hf", "2a", 0, 0, 0], ["S", "2d", 0, 0.5, 0.5], ["S", "4i", 0.1417, 0, 0.2961], ["S", "4i", 0.3918, 0, 0.0536]], "relaxed_in": "r²SCAN", "starting_structure": "a calculated one, made by putting other elements into a structure from the Materials Project or the Crystallography Open Database and relaxing it with the learned potential PET-OMat"}, "ground_state": {"method": "r²SCAN", "program": "dft", "energy_above_hull_meV_per_atom": 0, "magnetic_order": "none"}, "notes_on_the_results": {"notes": ["The bands are r²SCAN's, corrected by a fit to HSE06's own levels at 41 k-points. Near the edges the fit misses a point that is left out of it by about 7 meV, on average.", "The bands have a gap of 1.07 eV, against a gap of 0.41 eV in r²SCAN with spin–orbit coupling.", "Within 0.3 eV of their bottom, the conduction bands have minima at the zone-boundary point k = (1, 0, 0) (one valley). Here k is in the reciprocal axes of the conventional cell. Near the valence band's top the fit misses one of HSE06's own levels by 25 meV. Valleys with a barrier of under 15 meV between them count as one.", "The undoped crystal's own electrons and holes change the coefficient by 10 μV/K or more up to 10¹⁸ per cm³ at 900 K, and the second set's often at heavier doping and lower temperature too. Those values hang on the gap, and on giving electrons and holes the same relaxation time.", "The undoped values hang on the gap, and the coefficient above all on the assumption that electrons and holes have the same relaxation time. At 600 K they hold only for a perfect crystal, since a real one's defects can outnumber so few carriers. At 300 K the gap is too wide for the sums to give them.", "The values without an axis are for grains of all orientations side by side. In so low a symmetry the axes are the conductivity's principal ones, which are found anew at each doping and temperature. It can conduct under 5% as well along the third as it does at best, so the coefficient there is of little use, and a few carriers of the other sign can set it."]}, "run_times": {"this_property": ["r²SCAN+SOC single point with band energies, 6 runs (10 atoms, 108 k-points): from 11 s (bands at 19 k-points) to 44 s (bands at 117 k-points) on 16 vCPUs, summing to 2.6 min.", "Gaussian-process model of a hybrid's correction to the bands, 3 runs: 2 s each on 4 vCPUs (AMD EPYC), summing to 6 s.", "HSE06+SOC single point with band energies, 2 runs (10 atoms, 24 k-points, light settings): 83 s (bands at 12 k-points) and 91 s (bands at 18 k-points) on 16 vCPUs (AMD EPYC).", "BoltzTraP2, band interpolation and Boltzmann transport (10 atoms, 6 bands, 217 irreducible k-points): 5 s on 4 vCPUs (AMD EPYC).", "BoltzTraP2, band interpolation and search for valleys (10 atoms, 6 bands, 217 irreducible k-points): 4 s on 4 vCPUs (AMD EPYC).", "Together these used 89 vCPU-minutes."]}}